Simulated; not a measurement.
{"formula": "Ba4BiSe2", "space_group": "I4_1/amd", "property": "orbital make-up of the electronic states", "method": {"name": "r²SCAN+rVV10, with Löwdin's projections of the states", "program": "our DFT code", "known_error": "In our tests on 61 crystals, our DFT code and VASP agreed within 0.05 eV on a centre and 1 point on a share nine times in ten, but another choice of orbitals often changes a share by 10 to 60% of itself, and typically moves a centre by 0.1 eV, or by 0.3 for an early metal's d and 0.7 for a metal's p."}, "notes": ["Our DFT code projects the states on free atoms' orbitals, made orthogonal by Löwdin's method, and our own script averages over energy, so counts and shares are approximate.", "A shell's centre is the mean energy of the middle 80% of its filled states, over all its element's atoms, and its marks are the means around their 10% and 90% points. Its count includes its share of the bonds, so a formally empty shell has one too.", "Energies are from the Fermi level, and states are counted down to −17 eV. A shell may have gaps between its marks, so its centre is a mean and needn't be a level. Weight in a distant band can pull a mark far out, and the centre too.", "Densities of states are of both spins, and are converged to about 5%, except beside narrow peaks and in dips. Those at the Fermi level are averaged over about 0.1 eV, so beside a steep edge they take in its tail.", "The rest of the states lies in shells that aren't named, such as most elements' outer s, or in no orbital, as between the atoms. Most metals' empty p shells aren't projected on, so their neighbours' counts and shares take in part of that weight.", "The empty d shell of Ba is projected on for the shares, and not for the counts.", "The d shell of Ba is wide enough to take in part of the neighbours' states, so its weight at the Fermi level can be too high.", "These states are calculated without spin–orbit coupling, which would split Ba 5p, Bi 6p and Se 4p."], "caution": "The crystal's structure or ground state is in some doubt; see the notes after the results.", "structure": {"origin_choice": 2, "cell": {"a": 10.62, "c": 10.361}, "sites": [["Ba", "16h", 0, 0.0691, 0.1982], ["Bi", "4a", 0, 0.75, 0.125], ["Se", "8d", 0, 0, 0.5]], "relaxed_in": "r²SCAN+rVV10", "starting_structure": "a calculated one from the Alexandria database"}, "values": {"filled_shells": {"Ba 5p": {"electrons_per_atom": 6.0, "centre_eV": -14.71, "lower_mark_eV": -15.2, "upper_mark_eV": -14.1}, "Bi 6s": {"electrons_per_atom": 1.8, "centre_eV": -10.61, "lower_mark_eV": -11.2, "upper_mark_eV": -10.5}, "Bi 6p": {"electrons_per_atom": 4.9, "centre_eV": -2.08, "lower_mark_eV": -2.8, "upper_mark_eV": -1.9}, "Se 4p": {"electrons_per_atom": 5.4, "centre_eV": -3.65, "lower_mark_eV": -4.0, "upper_mark_eV": -3.1}}, "states_at_the_fermi_level_per_eV_per_atom": 0.42, "mean_states_per_eV_per_atom_in_ranges_from_the_fermi_level": {"−1.5 to 0 eV": 0.095, "−0.3 to 0 eV": 0.45, "0 to 0.3 eV": 0.4, "0 to 1.5 eV": 0.81}, "shares_at_the_fermi_level_percent": {"Ba 5d": 82, "Se 4p": 2, "Bi 6p": 1, "the rest": 16}, "states_at_the_fermi_level_per_eV_per_atom_of_its_element": {"Ba 5d": 0.6, "Bi 6s": 0.004, "Bi 6p": 0.029, "Se 4p": 0.024}}, "ground_state": {"method": "r²SCAN+rVV10", "program": "our DFT code", "energy_above_hull_meV_per_atom": 104, "magnetic_order": "ferromagnetic"}, "notes_on_the_results": {"notes": ["Within 1.5 eV of the Fermi level the density of states, per eV and atom and averaged over about 0.1 eV, is highest (0.99) at +0.85 eV. Unaveraged, it is under 0.002, as in a gap or a very light band, from about −1.72 to −0.67 eV.", "The remaining notes are on the crystal's structure and ground state.", "DFT often gives a metal weak moments that the real one lacks, so this one's may not be real."]}, "run_times": {"this_property": ["Our DFT code, r²SCAN+rVV10 single point with density of states, 2 runs (14 atoms, 5×5×5 k-mesh, 9×9×9 k-mesh for the density of states, spin-polarised): 69 s to 2.1 min each on 16 vCPUs.", "Of these, the runs added for the analysis of the shells (methods run: r²SCAN+rVV10) used 18 vCPU-minutes.", "Of these, the runs added for the analysis of the Fermi level (methods run: r²SCAN+rVV10) used 34 vCPU-minutes.", "A calculation may also rest on runs that weren't added for it."]}}